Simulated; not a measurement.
{"property": "how strain changes a hop's barrier", "host": "α-Al2O3", "formula": "Al2O3", "defect": "an interstitial S", "symbol": "S_i", "method": "Plane-wave PAW DFT, in a supercell of 190 sites with one k-point away from Γ, Gaussian smearing of 0.01 eV and no symmetry, at 0 K and without vibrations, dispersion or spin–orbit coupling. The starts are the lowest form and the highest saddle of the lowest path for long-range travel that a search with elastic bands had found in r²SCAN, without strain and with an older build. r²SCAN relaxed the atoms to 0.005 eV/Å without strain, and to 0.01 at each strain of the series. The saddle, to twice those forces, came from a minimum-mode search that tested its curvature and order once but not its ends, and was mostly followed by relaxations across that mode and our own Newton steps along it. HSE06 and PBEsol each moved the atoms again, without strain. Each method has its own lattice and elastic constants, and its cutoff's middle is 570 eV in r²SCAN, 510 eV in HSE06 and 510 eV in PBEsol. Each relaxed cell was searched for lower electronic states. A strained one starts from the unstrained structure and magnetic order, so another form may come lower under strain. Dipoles come from the stress less the perfect supercell's, averaged over the defect's own symmetry. Charged formation energies have Kumagai and Oba's correction, with r²SCAN's static permittivity and its slope in the strain. Their dipoles take the band edge's own slope, in place of the program's estimated offset. A barrier is a plain difference of energies.", "known_error": "This kind missed its check against measurements. The main methods missed five measured migration volumes, all small, by 93% of their mean size on average. Only one was in a host with a gap, germanium, where r²SCAN has the right sign but over twice the size. No saddle's anisotropy was checked. A migration volume can depend on the supercell's size, mostly in oxides and Ge. In r²SCAN a larger supercell changed 13 of 77 migration volumes by over 10% and 0.5 Å³, with a median of 19% among those. Ten of them were among the 32 in oxides, and two among the five in Ge.", "definitions": "Strain and stress are positive in tension. The conventional cell's a lies along x and its b in the plane of x and y, and tensors are listed as xx, yy, zz, yz, xz and xy. The elastic dipole is minus the formation energy's slope in the strain, with the atoms' chemical potentials fixed. The relaxation volume is that energy's slope in the pressure, where 1 Å³ is 6.24 meV/GPa. It's the crystal's change of volume at a fixed number of sites. An atom's listed neighbours are only its nearest, and may leave out bonds that are over about a tenth longer. A charged defect's values depend on where its electrons go, and have the Fermi level tied to the valence band's top unless they name the conduction band. Where a strain splits either edge, dipoles and slopes take its mean. The barrier is the saddle's energy over the lowest form's, which needn't lie beside it, and leaves out the defect's formation. The migration dipole is the saddle's less the mean over the lowest form's orientations, and a positive migration volume means that pressure raises the barrier. Under biaxial strain the crystal is a film on the named plane with a free face, and under uniaxial stress a bar along the named direction with free sides, both by linear elasticity. Slopes are for the printed orientation under each equivalent plane or direction. The series takes at each sign the one that lowers the energy most, as if the defect could turn, and does so for the form and the saddle separately, so it gives the easiest copy of this hop, which needn't be enough for long-range travel. The barrier's slopes hold only while a strain splits the lowest form's orientations by less than kT.", "notes": ["Another saddle on the path lay within 0.15 eV of this one, and could become the highest under strain.", "This charge needn't be the stable one at a given Fermi level.", "At a biaxial strain of +2% in r²SCAN, the saddle may have changed its form, as an atom moved 0.31 Å and its energy is 27 meV lower than the stresses account for."], "host_crystal": {"space_group": "R-3c", "a_b_c_Å": {"r²SCAN": [4.759, 4.759, 12.996], "HSE06": [4.753, 4.753, 12.98], "PBEsol": [4.774, 4.774, 13.014]}, "volume_per_atom_Å3": {"r²SCAN": 8.5, "HSE06": 8.46, "PBEsol": 8.56}, "bulk_modulus_GPa": {"r²SCAN": 255, "HSE06": 258, "PBEsol": 242}, "elastic_constants_in_r²SCAN_GPa": {"C11": 499, "C12": 162, "C13": 119, "C14": 22, "C24": -22, "C33": 503, "C44": 150, "C56": 22, "C66": 168}, "band_gap_eV": {"r²SCAN": 7.15, "HSE06": 8.17, "PBEsol": 6.04}, "gap_under_pressure_meV_per_GPa": {"r²SCAN": 49.6, "HSE06": 51.3, "PBEsol": 49.4}}, "lowest_form": {"charge": 2, "net_spin_μB": 0, "structure_in_r²SCAN": {"point_group_within_0.1_Å": "32", "in_words": "One S lies between the sites, with 3 O at 1.75 Å and 2 Al at 2.26 Å. One Al lies between the sites, with 3 O at 1.75 Å and 1 S at 2.26 Å. A second has the same distances. A site of Al, which in the perfect crystal has 6 neighbours at a mean 1.91 Å, is empty, with 3 O at 1.96 Å and 3 O at 2.20 Å from its middle. A site of Al, which in the perfect crystal has 6 neighbours at a mean 1.91 Å, is empty, with 3 O at 1.97 Å and 3 O at 2.19 Å from its middle.", "nearest_atoms_Å": ["Al 0.00 0.00 -2.26", "Al 0.00 0.00 2.26", "S 0.00 0.00 0.00", "O 0.78 -1.56 -2.23", "O 1.75 0.00 0.00", "O 0.78 1.56 2.23", "O -0.87 1.52 0.00", "O -1.74 -0.11 2.23", "O 0.96 1.46 -2.23", "O -1.74 0.11 -2.23", "O 0.96 -1.46 2.23", "O -0.88 -1.51 0.00"]}, "Bader_charges_and_volumes_in_r²SCAN": "S +0.70 e and 11.2 Å³; Al +2.56 e and 3.4 Å³; Al +2.56 e and 3.4 Å³; the perfect host's Al +2.60 e and 3.1 Å³; the perfect host's O -1.73 e and 12.1 Å³", "elastic_dipole_eV": {"r²SCAN": [26.3, 26.3, 44.6, 0.0, 0.0, 0.0], "HSE06": [25.7, 25.7, 43.6, 0.0, 0.0, 0.0], "PBEsol": [24.5, 24.5, 41.8, 0.0, 0.0, 0.0]}, "relaxation_volume_Å3": {"r²SCAN": 20.6, "HSE06": 19.9, "PBEsol": 20.4}, "relaxation_volume_with_the_Fermi_level_at_the_conduction_band_Å3": {"r²SCAN": 36.5, "HSE06": 36.4, "PBEsol": 36.2}}, "saddle": {"charge": 2, "net_spin_μB": 0, "structure_in_r²SCAN": {"point_group_within_0.1_Å": "1", "in_words": "One S lies between the sites, with 2 O at 1.63 Å and 2 Al at 2.13 to 2.14 Å. One Al lies between the sites, with 2 O at 1.70 Å, 1 O at 1.90 Å and 1 S at 2.14 Å. A site of Al, which in the perfect crystal has 6 neighbours at a mean 1.91 Å, is empty, with 5 O at 1.94 to 2.12 Å and 1 O at 2.33 Å from its middle. The host's other largest moves are O by 0.60 Å, O by 0.39 Å, O by 0.33 Å and Al by 0.30 Å.", "nearest_atoms_Å": ["Al -0.45 -0.70 -0.74", "S 0.53 0.77 0.48", "O -0.66 1.37 1.43", "O 0.46 1.33 -1.05", "O -1.97 0.07 -0.67", "O 0.85 -1.78 -0.58", "O -0.84 -1.30 -2.49", "O 1.53 -0.06 1.94", "O -0.77 -1.35 1.64", "Al 2.51 1.39 0.95"]}, "Bader_charges_and_volumes_in_r²SCAN": "S +0.92 e and 10.4 Å³; Al +2.57 e and 3.2 Å³", "elastic_dipole_eV": {"r²SCAN": [31.7, 28.1, 51.2, -5.6, 15.5, -6.8], "HSE06": [31.5, 27.9, 50.6, -5.7, 15.6, -6.8], "PBEsol": [29.3, 26.4, 48.0, -4.8, 14.1, -5.8]}, "relaxation_volume_Å3": {"r²SCAN": 23.5, "HSE06": 23.1, "PBEsol": 23.3}, "relaxation_volume_with_the_Fermi_level_at_the_conduction_band_Å3": {"r²SCAN": 39.4, "HSE06": 39.5, "PBEsol": 39.1}}, "hop": {"largest_moves_between_its_ends": "Al by (-0.6, -0.8, 1.3) Å", "barrier_eV": {"r²SCAN": 2.3, "HSE06": 2.2, "PBEsol": 2.2}, "migration_dipole_eV": {"r²SCAN": [5.3, 1.7, 6.6, -5.6, 15.5, -6.8], "HSE06": [5.7, 2.2, 6.9, -5.7, 15.6, -6.8], "PBEsol": [4.8, 1.9, 6.1, -4.8, 14.1, -5.8]}, "migration_volume_Å3": {"r²SCAN": 2.9, "HSE06": 3.1, "PBEsol": 2.9}, "slopes_of_the_barrier": {"meV_per_%_of_biaxial_strain": {"(0 0 1)": {"r²SCAN": -39, "HSE06": -46, "PBEsol": -36}}, "meV_per_%_of_strain_under_uniaxial_stress": {"[1 0 0]": {"r²SCAN": -48, "HSE06": -50, "PBEsol": -40}, "[0 1 0]": {"r²SCAN": -98, "HSE06": -101, "PBEsol": -85}, "[1 1 0]": {"r²SCAN": 104, "HSE06": 102, "PBEsol": 87}}}, "classical_rates_with_an_assumed_prefactor_of_1e13_per_s": {"at_400_°C": {"log10_of_hops_per_s": {"r²SCAN": -4.3, "HSE06": -3.5, "PBEsol": -3.5}, "factor_at_1_GPa_of_pressure": {"r²SCAN": 0.73, "HSE06": 0.71, "PBEsol": 0.73}, "range_of_the_methods_in_decades": 0.8}, "at_1000_°C": {"log10_of_hops_per_s": {"r²SCAN": 3.9, "HSE06": 4.3, "PBEsol": 4.3}, "factor_at_1_GPa_of_pressure": {"r²SCAN": 0.85, "HSE06": 0.84, "PBEsol": 0.85}, "range_of_the_methods_in_decades": 0.4}}}, "agreement_of_the_methods": "Each of the defect's volumes and slopes has 3 methods. Of the 9 that aren't close to zero, they agree on every sign, and their range is a median 8% of the largest size.", "series_in_r²SCAN": {"hydrostatic_pressure": {"volume_change_%": [-1.5, 0.0, 1.5], "pressure_GPa": [3.96, 0.0, -3.71], "lowest_form": {"mean_distance_from_S_to_its_3_nearest_O_Å": [1.744, 1.75, 1.757]}, "saddle": {"mean_distance_from_S_to_its_2_nearest_O_Å": [1.631, 1.63, 1.627]}, "barrier_eV": [2.373, 2.305, 2.235]}, "biaxial_strain_on_(0 0 1)": {"strain_%": [-2.0, -1.0, 0.0, 1.0, 2.0], "stress_GPa": [-12.97, -6.27, 0.0, 5.85, 11.31], "volume_change_per_unit_strain": 1.53, "lowest_form": {"mean_distance_from_S_to_its_3_nearest_O_Å": [1.723, 1.737, 1.75, 1.763, 1.776]}, "saddle": {"mean_distance_from_S_to_its_2_nearest_O_Å": [1.629, 1.629, 1.63, 1.631, 1.72]}, "barrier_eV": [2.337, 2.332, 2.305, 2.253, 2.12]}, "uniaxial_stress_along_[1 0 0]_unless_another_is_named": {"strain_%": [-1.0, 0.0, 1.0], "stress_GPa": [-4.31, 0.0, 4.23], "volume_change_per_unit_strain": 0.54, "lowest_form": {"mean_distance_from_S_to_its_3_nearest_O_Å": [1.746, 1.75, 1.755]}, "saddle": {"direction": ["[1 1 0]", null, "[0 1 0]"], "mean_distance_from_S_to_its_2_nearest_O_Å": [1.623, 1.63, 1.624]}, "barrier_eV": [2.196, 2.305, 2.21]}}, "run_times": ["r²SCAN relaxation and search for lower states of the perfect supercell, in the DFT code (190 atoms): 118 s on 8 vCPUs (AMD EPYC).", "r²SCAN relaxation and search for lower states, in the DFT code (191 atoms): 203 s on 8 vCPUs (AMD EPYC).", "r²SCAN relaxations and searches for lower states under strain of the perfect supercell, in the DFT code, 5 runs (190 atoms): 191 to 291 s each on 8 vCPUs (AMD EPYC).", "r²SCAN relaxations and searches for lower states under strain, in the DFT code (191 atoms): 1,662 s on 8 vCPUs (Intel Xeon).", "r²SCAN saddle search and search for lower states, in the DFT code (191 atoms): 774 s on 8 vCPUs (AMD EPYC).", "r²SCAN saddle searches and searches for lower states under strain, in the DFT code (191 atoms): 2,566 s on 8 vCPUs (AMD EPYC).", "HSE06 relaxation and search for lower states of the perfect supercell, in the DFT code (190 atoms): 35 s on one H200.", "HSE06 relaxation and search for lower states, in the DFT code (191 atoms): 32 s on one H100.", "HSE06 saddle search and search for lower states, in the DFT code (191 atoms): 32 s on one H100.", "PBEsol relaxation and search for lower states of the perfect supercell, in the DFT code (190 atoms): 55 s on 8 vCPUs (AMD EPYC).", "PBEsol relaxation and search for lower states, in the DFT code (191 atoms): 361 s on 8 vCPUs (Intel Xeon).", "PBEsol saddle search and search for lower states, in the DFT code (191 atoms): 315 s on 8 vCPUs (AMD EPYC)."]}